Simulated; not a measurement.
{"formula": "MnF4", "space_group": "P2_1/c", "property": "refractive index and optical absorption", "method": {"name": "r²SCAN+U+rVV10 by independent particles, moved to HSE06's gap, without excitons, local fields, phonons or spin–orbit coupling", "program": "dft", "known_error": "We have no test on magnets, and in our tests on 54 other crystals with direct gaps over 1.2 eV, it missed the refractive index measured below the gap by 3% on average."}, "notes": ["In a magnet one shift for all transitions is crude, and those within an ion's own shell, which colour many such crystals, are missing. Local fields would lower the index and the absorption most for light polarised perpendicular to its layers. In our tests on four layered semiconductors, that index less the one within the layers was 0.2 to 0.6 too high, so a large birefringence may be half the real one, and a small one many times too small or of the wrong sign.", "The onsets share the error of HSE06's gap. In our tests on 44 magnetic insulators of 3d metals, HSE06 missed the measured gap, mostly an edge of absorption, by 0.7 eV on average, and was usually too wide.", "The remaining notes are on the crystal's structure and ground state.", "In our tests on five chlorides and bromides, the gap in r²SCAN with a U was up to 1.5 eV too narrow. We have tested no fluoride, whose gap may be several eV too narrow.", "r²SCAN+U+rVV10 can choose the wrong magnetic order, or give one to a crystal that really has none."], "caution": "The crystal's structure or ground state is in some doubt; see the notes after the results.", "values": {"refractive_index_at_long_wavelengths": 1.73, "electronic_permittivity": 2.98, "refractive_index_at_589_nm": 1.76, "refractive_index_at_589_nm_by_polarisation": {"at 38° from c": 1.72, "along b": 1.77, "at 34° from a": 1.79}, "birefringence_at_long_wavelengths": 0.063, "birefringence_at_589_nm": 0.068, "abbe_number": 29, "onset_of_direct_absorption_at_1_per_μm_eV": 4.52, "onset_above_band_gap_eV": 0.05, "onset_of_direct_absorption_at_10_per_μm_eV": 5.35, "direct_absorption_at_589_nm_per_μm": 0, "efficiency_of_an_ideal_solar_cell_0.5_μm_thick_by_direct_absorption_percent": 0.0}, "structure": {"cell": {"a": 5.308, "b": 4.704, "c": 9.39, "beta": 93.54}, "sites": [["Mn", "4e", 0.1422, 0.0254, 0.3706], ["F", "4e", 0.0613, 0.207, 0.2003], ["F", "4e", 0.163, 0.6566, 0.0463], ["F", "4e", 0.2988, 0.1838, 0.9391], ["F", "4e", 0.402, 0.6344, 0.8087]], "relaxed_in": "r²SCAN+U+rVV10 (U = 1.7 eV on Mn)", "starting_structure": "a guess, made by putting other elements into another crystal's structure, and relaxing or resizing it with learned potentials"}, "ground_state": {"method": "r²SCAN+U+rVV10", "program": "dft", "energy_above_hull_meV_per_atom": 17, "magnetic_order": "antiferromagnetic"}, "notes_on_the_results": {"notes": ["Every transition is moved up by 1.66 eV, which makes the least direct gap 4.50 eV, as in HSE06. The band gap in HSE06 is 4.48 eV, and without phonons nothing is absorbed between the two.", "The transition across r²SCAN+U+rVV10's least direct gap is forbidden or nearly so: its Kane energy 2|p|²/m is under 0.01 eV. The first transition at that point whose mean Kane energy is 1 eV or more lies 2.11 eV higher.", "Some polarisation reaches 1 per μm at 4.51 eV, and at 4.67 eV all of them do, a spread of 0.17 eV. The first polarisation lies at 21° from a and the last at 12° from c, 84° apart.", "Up to 12 eV, the mean ε₂, smoothed, has peaks of 0.48 at 4.8 eV, 5.4 at 7.5 eV and 3.5 at 9.0 eV.", "The remaining notes are on the crystal's structure and ground state.", "The crystal's relaxation moved far from the starting structure.", "The crystal lies 17 meV per atom above another structure of this formula, one from the Materials Project in space group I4_1/a."]}, "run_times": {"this_property": ["HSE06 single point with band energies (40 atoms, 18 k-points, bands at 7 k-points, spin-polarised): 70 s on 32 vCPUs (AMD EPYC).", "r²SCAN+U+rVV10 single point with independent-particle optics, 2 runs (40 atoms, 80 k-points, spin-polarised): 79 s (1 k-point for the optics, 99 empty bands) and 44 min (147 empty bands) on 16 vCPUs (AMD EPYC).", "Together these used 13 vCPU-hours."]}}